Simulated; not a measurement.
{"material": "amorphous Ti₀.₇Ga₀.₃O₁.₈₅ on monolayer MoTe₂", "family": "amorphous insulators on monolayer channels", "design": {"channel": "MoTe2", "host": "Ti", "guest": "Ga", "share": 0.3, "nitrogen": 0}, "what": "one periodic stack of amorphous Ti₀.₇Ga₀.₃O₁.₈₅ and monolayer MoTe₂, with two interfaces", "formula": "Ga16Mo12Ti37H8O102Te24", "method": "A stack is periodic, with one perfect trigonal prismatic sheet of 12 formula units between the two faces of a film of the insulator. The film was melted and quenched alone by the learned potential PET-MAD, with every mass set to 25 u, and four hydrogens on each face, which extra anions balance (two H₂O in an oxide). Restraints kept it within 21 Å, the anions apart, and each hydrogen on an anion near its face. That potential, with D3's dispersion, laid the sheet on the film and set the stack's height. Then r²SCAN+rVV10 relaxed its atoms for up to about eight steps at Γ, and r²SCAN at one other k-point lined up the sheet and the film's middle by the potentials at their atoms. The insulator's edges are medians over 6 cells of the glass alone, which PET-MAD quenched and r²SCAN relaxed. They are from PBE0 with 1/ε∞ of exact exchange, in one snapshot of PET-MAD's zero-point and 300 K vibrations. The sheet is cut from the 2H crystal, as r²SCAN+rVV10 relaxes that. Its edges are the free sheet's in HSE06, each moved as spin–orbit coupling moves r²SCAN's. The code is our DFT code, but for the crystal, the spin–orbit shifts and the glass's ε∞, which are VASP's.", "check_against_measurements": {"summary": "This method failed its check, against 20 barriers for holes by photoemission on MoS₂ and WS₂ of one or more layers. A change of insulator was 1.31 eV off (root mean square), where 0.5 was allowed and predicting no change gives 1.28. The values were 1.0 eV off, and the worst, one each of TiO₂ and ZnO, 2.5 eV. Three changes of channel on silica were 0.95 eV off, against 0.57. Six conduction edges by internal photoemission were from 0.4 eV too low to 1.4 eV too high. These figures are from before hydrogen was tethered to the anions in the melt. The channel's gap, which the barrier for electrons subtracts, is unchecked, as are the density, the permittivity and the bonds.", "properties": {}}, "caveats": ["The barriers rest on the dipoles of the film's faces, which the potential and the assumed amount of hydrogen set, and the standard errors leave that out. The potential feels no long-range field, and nothing keeps a film unpolarised. So a stack's barriers are for the film's middle, between faces whose own can differ by 2 eV. An insulator that is grown on a sheet may meet it quite differently, and its screening of the sheet's gap isn't included.", "A stack has a gap if r²SCAN gives it over 0.3 eV at its one k-point. The others are averaged in, and the mean is unsound if they are the majority.", "By our own rule, a cell is partly crystallised if its cations' strongest Bragg peak is over half a perfect crystal's. Glassy ones have 0.15 to 0.4 of it, and some lie between.", "The hybrid's gaps of these glasses can miss those of real films by about 2 eV either way. Silica's is 9.9 eV against a measured 8.9 (Afanas'ev and Stesmans, 2000).", "The quick quench leaves defects in some films, such as molecules of water, or silicon with under four anions."], "this_stack": {"electron_barrier_ev": 0.143, "hole_barrier_ev": 3.503, "r2scan_gap_at_one_k_point_ev": 0.633}, "mean_of_all_stacks": {"electron_barrier_ev": 0.142, "hole_barrier_ev": 3.504, "percent_with_a_gap": 100.0}, "partly_crystallised": false, "strongest_bragg_peak_of_the_cations": 0.225, "closest_pair_across_without_hydrogen": {"atoms": "Te–O", "angstrom": 3.09}, "hydrogens_on_no_anion": 0, "oxygens_with_two_or_more_hydrogens": 2, "quench_ps": 14.7, "structure_from_learned_potential": {"lattice_angstrom": [[12.271, 0.0, 0.0], [-6.135, 10.627, 0.0], [0.0, 0.0, 24.628]], "sites_fractional": [["Mo", 0.1947, 0.6831, 0.0607], ["Te", 0.8607, 0.35, 0.9869], ["Te", 0.8638, 0.3492, 0.1304], ["Mo", 0.3611, 0.0169, 0.0617], ["Te", 0.0276, 0.6834, 0.9879], ["Te", 0.0273, 0.6821, 0.134], ["Mo", 0.1939, 0.1815, 0.061], ["Te", 0.8598, 0.8474, 0.9882], ["Te", 0.8603, 0.8504, 0.1341], ["Mo", 0.3613, 0.5173, 0.061], ["Te", 0.028, 0.1809, 0.9868], ["Te", 0.0265, 0.182, 0.1319], ["Mo", 0.5272, 0.8512, 0.0624], ["Te", 0.1972, 0.5182, 0.9866], ["Te", 0.1943, 0.5162, 0.1331], ["Mo", 0.5275, 0.3492, 0.0616], ["Te", 0.1942, 0.0154, 0.9884], ["Te", 0.194, 0.0164, 0.1349], ["Mo", 0.6937, 0.6822, 0.0618], ["Te", 0.3604, 0.349, 0.9889], ["Te", 0.3599, 0.3495, 0.1343], ["Mo", 0.8599, 0.0154, 0.0599], ["Te", 0.528, 0.6861, 0.9898], ["Te", 0.5274, 0.683, 0.1347], ["Mo", 0.6933, 0.1827, 0.0597], ["Te", 0.3616, 0.8505, 0.9887], ["Te", 0.3596, 0.8493, 0.135], ["Mo", 0.8609, 0.5169, 0.0604], ["Te", 0.5257, 0.1831, 0.9876], ["Te", 0.5294, 0.1832, 0.1343], ["Mo", 0.0277, 0.8498, 0.0615], ["Te", 0.6933, 0.5157, 0.9885], ["Te", 0.6946, 0.5151, 0.1346], ["Mo", 0.0304, 0.3502, 0.0586], ["Te", 0.692, 0.0148, 0.9875], ["Te", 0.6959, 0.0187, 0.1339], ["Ti", 0.3742, 0.1808, 0.4308], ["O", 0.3463, 0.1421, 0.8153], ["O", 0.4339, 0.8937, 0.7459], ["Ti", 0.1644, 0.6761, 0.5994], ["O", 0.2998, 0.4255, 0.406], ["Ti", 0.4725, 0.2969, 0.8051], ["Ti", 0.8795, 0.8625, 0.4806], ["O", 0.6666, 0.9301, 0.3703], ["O", 0.364, 0.0315, 0.4845], ["O", 0.5547, 0.0591, 0.5668], ["Ti", 0.739, 0.4497, 0.7946], ["Ti", 0.1835, 0.5124, 0.7634], ["Ti", 0.7017, 0.2472, 0.4144], ["Ti", 0.6197, 0.6226, 0.4874], ["O", 0.7444, 0.0407, 0.5067], ["O", 0.4781, 0.6503, 0.591], ["O", 0.82, 0.164, 0.4132], ["Ga", 0.5408, 0.7833, 0.309], ["O", 0.8384, 0.2734, 0.5521], ["O", 0.0276, 0.2504, 0.4996], ["O", 0.8635, 0.7761, 0.4048], ["O", 0.2565, 0.5681, 0.4917], ["Ti", 0.7717, 0.8438, 0.3674], ["O", 0.6013, 0.7006, 0.8094], ["O", 0.0834, 0.2206, 0.3682], ["O", 0.5712, 0.2009, 0.6542], ["Ga", 0.3006, 0.5682, 0.2936], ["O", 0.7955, 0.5311, 0.5198], ["O", 0.6054, 0.3674, 0.8483], ["O", 0.0484, 0.5451, 0.522], ["O", 0.8343, 0.3382, 0.4626], ["O", 0.8283, 0.3846, 0.8164], ["O", 0.5729, 0.3357, 0.745], ["O", 0.6209, 0.2809, 0.5529], ["O", 0.1112, 0.9212, 0.3612], ["O", 0.2972, 0.4112, 0.5984], ["Ga", 0.8735, 0.4407, 0.5292], ["O", 0.2664, 0.7963, 0.655], ["Ti", 0.8656, 0.2058, 0.4898], ["Ga", 0.057, 0.5569, 0.345], ["O", 0.1979, 0.9022, 0.7552], ["O", 0.7575, 0.4176, 0.3845], ["Ti", 0.5959, 0.4112, 0.3861], ["O", 0.2625, 0.4074, 0.289], ["O", 0.6248, 0.5493, 0.424], ["O", 0.4162, 0.4128, 0.7993], ["O", 0.0357, 0.8506, 0.4764], ["Ti", 0.7504, 0.7088, 0.7905], ["O", 0.3216, 0.8407, 0.3608], ["O", 0.2033, 0.1315, 0.4376], ["O", 0.5657, 0.2691, 0.4303], ["Ga", 0.2445, 0.0676, 0.7573], ["O", 0.84, 0.1413, 0.2977], ["O", 0.2217, 0.4644, 0.6927], ["O", 0.6223, 0.4533, 0.6377], ["Ga", 0.7434, 0.5882, 0.6763], ["O", 0.098, 0.0702, 0.7496], ["O", 0.4175, 0.6512, 0.3537], ["O", 0.2071, 0.1402, 0.3232], ["O", 0.8125, 0.4144, 0.6113], ["O", 0.449, 0.8192, 0.4363], ["Ti", 0.6497, 0.9669, 0.5729], ["Ti", 0.2634, 0.8124, 0.7317], ["Ti", 0.3338, 0.821, 0.2911], ["O", 0.6734, 0.755, 0.3118], ["O", 0.3364, 0.1531, 0.6941], ["O", 0.7645, 0.0978, 0.6202], ["O", 0.819, 0.5132, 0.7187], ["O", 0.1769, 0.562, 0.401], ["Ti", 0.6192, 0.9241, 0.4495], ["O", 0.5758, 0.0536, 0.4319], ["O", 0.839, 0.7366, 0.642], ["O", 0.6984, 0.8596, 0.6031], ["Ti", 0.3426, 0.5766, 0.4202], ["O", 0.8444, 0.1678, 0.7758], ["O", 0.4401, 0.4753, 0.6905], ["O", 0.2245, 0.8055, 0.4629], ["O", 0.2742, 0.9193, 0.2683], ["O", 0.4148, 0.2498, 0.5006], ["Ti", 0.1857, 0.9083, 0.5183], ["Ga", 0.9413, 0.2257, 0.361], ["O", 0.6608, 0.6052, 0.735], ["Ti", 0.131, 0.3079, 0.6554], ["Ga", 0.6678, 0.4499, 0.566], ["O", 0.914, 0.974, 0.3389], ["O", 0.5169, 0.5346, 0.8948], ["Ti", 0.3895, 0.9314, 0.4256], ["O", 0.3335, 0.7925, 0.5539], ["O", 0.1054, 0.9442, 0.6565], ["O", 0.525, 0.9031, 0.6381], ["O", 0.5457, 0.4875, 0.5362], ["O", 0.0048, 0.4378, 0.7297], ["Ti", 0.1717, 0.4129, 0.5457], ["Ga", 0.673, 0.0584, 0.3245], ["O", 0.3259, 0.0129, 0.5894], ["O", 0.2451, 0.5771, 0.5909], ["Ga", 0.3984, 0.9178, 0.6061], ["Ga", 0.0176, 0.7833, 0.4046], ["Ti", 0.0643, 0.0526, 0.3733], ["Ga", 0.3824, 0.3518, 0.5506], ["Ti", 0.7176, 0.2296, 0.6104], ["Ti", 0.5427, 0.8667, 0.7072], ["O", 0.058, 0.3423, 0.5991], ["O", 0.1581, 0.1817, 0.6319], ["O", 0.7938, 0.6041, 0.8251], ["O", 0.6783, 0.2106, 0.3389], ["Ga", 0.2611, 0.3125, 0.3476], ["Ga", 0.2697, 0.0271, 0.3203], ["Ti", 0.4588, 0.1519, 0.5462], ["O", 0.8986, 0.9866, 0.6619], ["O", 0.0249, 0.6376, 0.4055], ["O", 0.9187, 0.5621, 0.3034], ["Ti", 0.2276, 0.0856, 0.6265], ["O", 0.7028, 0.9739, 0.7233], ["O", 0.0019, 0.2192, 0.6999], ["O", 0.3452, 0.5681, 0.7881], ["O", 0.6198, 0.4088, 0.3087], ["Ti", 0.3805, 0.5524, 0.6486], ["O", 0.2328, 0.3061, 0.5138], ["Ga", 0.9376, 0.3362, 0.7912], ["Ti", 0.8328, 0.12, 0.6916], ["O", 0.9624, 0.3795, 0.3339], ["Ti", 0.5015, 0.2874, 0.6713], ["O", 0.4771, 0.6935, 0.703], ["O", 0.8043, 0.2636, 0.681], ["O", 0.8826, 0.835, 0.7586], ["O", 0.037, 0.5835, 0.643], ["O", 0.4087, 0.7135, 0.2556], ["O", 0.7665, 0.7387, 0.5277], ["O", 0.0959, 0.4049, 0.818], ["O", 0.7155, 0.8309, 0.4453], ["Ga", 0.9099, 0.2976, 0.2622], ["O", 0.9758, 0.0306, 0.444], ["O", 0.416, 0.1783, 0.2704], ["O", 0.4149, 0.3105, 0.3786], ["O", 0.9394, 0.9701, 0.5414], ["Ti", 0.7578, 0.3925, 0.3084], ["Ti", 0.8415, 0.8642, 0.6023], ["O", 0.4061, 0.2474, 0.6002], ["Ti", 0.9045, 0.4508, 0.6784], ["O", 0.554, 0.8433, 0.522], ["O", 0.189, 0.6351, 0.2946], ["O", 0.1894, 0.6636, 0.7647], ["O", 0.1743, 0.0567, 0.5428], ["O", 0.7894, 0.3358, 0.2452], ["O", 0.5296, 0.9317, 0.2913], ["Ti", 0.4014, 0.6886, 0.5385], ["O", 0.3734, 0.0616, 0.3816], ["O", 0.1179, 0.7851, 0.5651], ["Ti", 0.4838, 0.5834, 0.7573], ["Ti", 0.1388, 0.6311, 0.4605], ["O", 0.0528, 0.3445, 0.2265], ["Ti", 0.1026, 0.1305, 0.498], ["Ti", 0.992, 0.9463, 0.7074], ["O", 0.475, 0.6262, 0.477], ["H", 0.4825, 0.2526, 0.2889], ["H", 0.1201, 0.351, 0.2506], ["H", 0.3694, 0.2106, 0.2511], ["H", 0.9465, 0.5877, 0.2666], ["H", 0.7621, 0.1254, 0.792], ["H", 0.3737, 0.425, 0.8298], ["H", 0.5636, 0.4945, 0.8829], ["H", 0.5414, 0.6045, 0.8695]]}, "structure_after_r2scan": {"lattice_angstrom": [[12.271, 0.0, 0.0], [-6.135, 10.627, 0.0], [0.0, 0.0, 24.628]], "sites_fractional": [["Mo", 0.231, 0.6862, 0.0626], ["Te", 0.9008, 0.3566, 0.9894], ["Te", 0.903, 0.3573, 0.1299], ["Mo", 0.3991, 0.0263, 0.0624], ["Te", 0.0681, 0.6907, 0.9885], ["Te", 0.0657, 0.6884, 0.1358], ["Mo", 0.2299, 0.1843, 0.0619], ["Te", 0.9002, 0.8561, 0.9908], ["Te", 0.9013, 0.8576, 0.1348], ["Mo", 0.4013, 0.5269, 0.0627], ["Te", 0.0668, 0.1878, 0.9877], ["Te", 0.0682, 0.1898, 0.1349], ["Mo", 0.57, 0.8602, 0.0651], ["Te", 0.2373, 0.5251, 0.9877], ["Te", 0.234, 0.5221, 0.1357], ["Mo", 0.5707, 0.3567, 0.0622], ["Te", 0.2332, 0.0218, 0.988], ["Te", 0.233, 0.0234, 0.1364], ["Mo", 0.7318, 0.6877, 0.0633], ["Te", 0.399, 0.3548, 0.9914], ["Te", 0.4, 0.3551, 0.1339], ["Mo", 0.8999, 0.0259, 0.0623], ["Te", 0.5687, 0.6963, 0.9919], ["Te", 0.5676, 0.6905, 0.1372], ["Mo", 0.7299, 0.1864, 0.0616], ["Te", 0.4012, 0.8571, 0.9915], ["Te", 0.3974, 0.8576, 0.1354], ["Mo", 0.8994, 0.5271, 0.0611], ["Te", 0.5661, 0.1897, 0.9882], ["Te", 0.5669, 0.1896, 0.1357], ["Mo", 0.0703, 0.8568, 0.0625], ["Te", 0.7323, 0.5242, 0.9882], ["Te", 0.734, 0.5227, 0.1362], ["Mo", 0.0736, 0.357, 0.0606], ["Te", 0.7321, 0.022, 0.9892], ["Te", 0.7362, 0.0272, 0.1373], ["Ti", 0.3646, 0.1803, 0.4301], ["O", 0.3443, 0.1416, 0.8135], ["O", 0.4223, 0.8927, 0.7444], ["Ti", 0.1545, 0.6744, 0.5988], ["O", 0.2839, 0.4199, 0.4059], ["Ti", 0.4664, 0.2992, 0.8044], ["Ti", 0.8676, 0.858, 0.481], ["O", 0.6709, 0.9414, 0.374], ["O", 0.3546, 0.0277, 0.4858], ["O", 0.5466, 0.0585, 0.567], ["Ti", 0.7313, 0.4484, 0.7945], ["Ti", 0.1793, 0.5132, 0.764], ["Ti", 0.6951, 0.2491, 0.4138], ["Ti", 0.6086, 0.6261, 0.4834], ["O", 0.7351, 0.0376, 0.5059], ["O", 0.4677, 0.6492, 0.5892], ["O", 0.8148, 0.1719, 0.4128], ["Ga", 0.5232, 0.7685, 0.3026], ["O", 0.8283, 0.2678, 0.5528], ["O", 0.0186, 0.251, 0.4991], ["O", 0.8525, 0.7763, 0.4065], ["O", 0.2443, 0.5668, 0.4904], ["Ti", 0.7596, 0.845, 0.368], ["O", 0.5976, 0.7053, 0.806], ["O", 0.0711, 0.2182, 0.3669], ["O", 0.5614, 0.1998, 0.654], ["Ga", 0.2814, 0.5594, 0.2892], ["O", 0.791, 0.5317, 0.521], ["O", 0.5997, 0.3644, 0.8468], ["O", 0.039, 0.5433, 0.5233], ["O", 0.8211, 0.3369, 0.4651], ["O", 0.8231, 0.3854, 0.815], ["O", 0.5642, 0.3381, 0.7435], ["O", 0.6127, 0.2817, 0.5531], ["O", 0.099, 0.9205, 0.3617], ["O", 0.288, 0.4115, 0.5973], ["Ga", 0.8642, 0.4376, 0.5318], ["O", 0.2575, 0.7953, 0.6547], ["Ti", 0.8557, 0.2036, 0.4892], ["Ga", 0.0423, 0.5539, 0.3439], ["O", 0.1863, 0.9016, 0.753], ["O", 0.749, 0.414, 0.3844], ["Ti", 0.5869, 0.4082, 0.3849], ["O", 0.2559, 0.4033, 0.2882], ["O", 0.6159, 0.5486, 0.4218], ["O", 0.4126, 0.4183, 0.7972], ["O", 0.0276, 0.8516, 0.4762], ["Ti", 0.7456, 0.7094, 0.7891], ["O", 0.3103, 0.8353, 0.3616], ["O", 0.1921, 0.1308, 0.4382], ["O", 0.5544, 0.2659, 0.4289], ["Ga", 0.2401, 0.0686, 0.7569], ["O", 0.8306, 0.1403, 0.2959], ["O", 0.2162, 0.4644, 0.6925], ["O", 0.6151, 0.4514, 0.6359], ["Ga", 0.7366, 0.5849, 0.6747], ["O", 0.0963, 0.0778, 0.7497], ["O", 0.4003, 0.6447, 0.3508], ["O", 0.1975, 0.138, 0.3249], ["O", 0.8082, 0.4115, 0.6117], ["O", 0.4375, 0.8143, 0.4364], ["Ti", 0.6422, 0.9656, 0.5725], ["Ti", 0.2523, 0.8106, 0.731], ["Ti", 0.3196, 0.8138, 0.2915], ["O", 0.6609, 0.7541, 0.313], ["O", 0.3266, 0.153, 0.6926], ["O", 0.7541, 0.0957, 0.6214], ["O", 0.8117, 0.5119, 0.718], ["O", 0.1606, 0.5564, 0.4005], ["Ti", 0.6066, 0.9213, 0.4491], ["O", 0.563, 0.0487, 0.4324], ["O", 0.8294, 0.7328, 0.64], ["O", 0.6909, 0.8584, 0.6027], ["Ti", 0.3278, 0.5726, 0.4177], ["O", 0.841, 0.1675, 0.7766], ["O", 0.4345, 0.4746, 0.6892], ["O", 0.2127, 0.8022, 0.4627], ["O", 0.2605, 0.9123, 0.27], ["O", 0.4044, 0.2465, 0.5006], ["Ti", 0.1772, 0.9073, 0.5181], ["Ga", 0.9307, 0.2271, 0.3582], ["O", 0.6565, 0.6058, 0.7334], ["Ti", 0.1222, 0.3086, 0.655], ["Ga", 0.6557, 0.4515, 0.5629], ["O", 0.903, 0.9714, 0.339], ["O", 0.501, 0.5245, 0.8888], ["Ti", 0.3782, 0.928, 0.4255], ["O", 0.3238, 0.7926, 0.554], ["O", 0.0943, 0.9447, 0.6557], ["O", 0.5163, 0.9016, 0.6379], ["O", 0.5351, 0.4876, 0.5333], ["O", 0.9991, 0.4338, 0.7295], ["Ti", 0.1615, 0.4119, 0.5447], ["Ga", 0.664, 0.054, 0.3228], ["O", 0.3188, 0.0138, 0.5907], ["O", 0.2351, 0.5764, 0.5894], ["Ga", 0.3899, 0.9171, 0.6064], ["Ga", 0.0057, 0.782, 0.4044], ["Ti", 0.0525, 0.0519, 0.374], ["Ga", 0.3739, 0.3518, 0.5493], ["Ti", 0.7089, 0.2282, 0.6113], ["Ti", 0.5328, 0.8657, 0.7073], ["O", 0.049, 0.3431, 0.5986], ["O", 0.1478, 0.1823, 0.6309], ["O", 0.7835, 0.603, 0.8246], ["O", 0.6674, 0.205, 0.3387], ["Ga", 0.2509, 0.3095, 0.3467], ["Ga", 0.2581, 0.0244, 0.3201], ["Ti", 0.4506, 0.1508, 0.5465], ["O", 0.8887, 0.9851, 0.664], ["O", 0.0138, 0.6368, 0.4052], ["O", 0.9051, 0.5602, 0.3032], ["Ti", 0.2186, 0.0864, 0.6256], ["O", 0.6924, 0.9728, 0.7241], ["O", 0.9926, 0.218, 0.6988], ["O", 0.3424, 0.5753, 0.7871], ["O", 0.6083, 0.4019, 0.3088], ["Ti", 0.3742, 0.5517, 0.6481], ["O", 0.2225, 0.3043, 0.5141], ["Ga", 0.933, 0.3363, 0.7922], ["Ti", 0.8229, 0.1196, 0.6927], ["O", 0.9461, 0.378, 0.3318], ["Ti", 0.4928, 0.2884, 0.6704], ["O", 0.4701, 0.6934, 0.7007], ["O", 0.7935, 0.2613, 0.6824], ["O", 0.8819, 0.8349, 0.7584], ["O", 0.03, 0.5831, 0.644], ["O", 0.3914, 0.7052, 0.2521], ["O", 0.7551, 0.7322, 0.5256], ["O", 0.0922, 0.4071, 0.8182], ["O", 0.6986, 0.821, 0.4459], ["Ga", 0.8999, 0.2936, 0.2566], ["O", 0.9627, 0.0294, 0.4449], ["O", 0.4147, 0.1619, 0.2766], ["O", 0.4046, 0.309, 0.3789], ["O", 0.9285, 0.9667, 0.5424], ["Ti", 0.748, 0.3864, 0.3068], ["Ti", 0.8364, 0.867, 0.6048], ["O", 0.3965, 0.248, 0.5998], ["Ti", 0.8982, 0.4489, 0.6793], ["O", 0.544, 0.842, 0.5225], ["O", 0.1759, 0.6325, 0.2946], ["O", 0.1788, 0.6619, 0.764], ["O", 0.1657, 0.0558, 0.543], ["O", 0.7759, 0.3295, 0.2442], ["O", 0.5194, 0.9209, 0.2939], ["Ti", 0.3906, 0.6877, 0.537], ["O", 0.3573, 0.0553, 0.3831], ["O", 0.1085, 0.7847, 0.5654], ["Ti", 0.479, 0.585, 0.7567], ["Ti", 0.1251, 0.6279, 0.4602], ["O", 0.0529, 0.3517, 0.2297], ["Ti", 0.092, 0.1286, 0.4978], ["Ti", 0.9896, 0.9521, 0.709], ["O", 0.4604, 0.6234, 0.4748], ["H", 0.4697, 0.248, 0.2898], ["H", 0.1123, 0.3395, 0.2521], ["H", 0.3984, 0.1684, 0.2386], ["H", 0.9321, 0.592, 0.2668], ["H", 0.7623, 0.1203, 0.7957], ["H", 0.4102, 0.4492, 0.8343], ["H", 0.5709, 0.5075, 0.8886], ["H", 0.5394, 0.6119, 0.8768]]}, "definitions": "The barrier for holes is the channel's valence edge less the insulator's, and that for electrons is the insulator's conduction edge less the channel's. By our own rule, the glass's valence edge passes over one filled level for every 20 anions, which in oxides usually puts it 0.2 to 0.7 eV under the highest, and with nitrogen can put it further. Its conduction edge passes over up to as many empty levels that are spread over fewer than ten atoms.", "run_times": ["r²SCAN and HSE06 on the channel in our DFT code, 2 runs (3 to 12 atoms): 17 to 235 s each on 16 vCPUs (AMD EPYC, Intel Xeon).", "melt, quench and vibrations of the glass with PET-MAD, 6 runs (114 atoms): 1,503 to 3,183 s each on 4 vCPUs (AMD EPYC, Intel Xeon).", "r²SCAN relaxation of the glass in our DFT code, 6 runs (114 atoms): 190 to 636 s each on 16 vCPUs (AMD EPYC).", "levels of the glass in our DFT code, once with HSE06 and twice with dielectric-dependent PBE0, 6 runs (114 atoms): 344 to 808 s each on 16 vCPUs (AMD EPYC).", "melt and quench of the film with PET-MAD, 16 runs (163 atoms): 2,691 to 2,985 s each on 4 vCPUs (AMD EPYC).", "relaxation of the sheet on the film with PET-MAD and D3, 16 runs (199 atoms): 531 to 1,310 s each on 4 vCPUs (AMD EPYC, Intel Xeon).", "r²SCAN+rVV10 relaxation of the stack in our DFT code, 16 runs (199 atoms): 141 to 781 s each on 16 vCPUs (AMD EPYC, Intel Xeon)."]}